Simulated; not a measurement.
{"material": "amorphous Al₀.₈Mg₀.₂O₁.₄ on monolayer MoSe₂", "family": "amorphous insulators on monolayer channels", "design": {"channel": "MoSe2", "host": "Al", "guest": "Mg", "share": 0.2, "nitrogen": 0}, "what": "one periodic stack of amorphous Al₀.₈Mg₀.₂O₁.₄ and monolayer MoSe₂, with two interfaces", "formula": "Al48Mg12Mo12H8O88Se24", "method": "A stack is periodic, with one perfect trigonal prismatic sheet of 12 formula units between the two faces of a film of the insulator. The film was melted and quenched alone by the learned potential PET-MAD, with every mass set to 25 u, and four hydrogens on each face, which extra anions balance (two H₂O in an oxide). Restraints kept it within 21 Å, the anions apart, and each hydrogen on an anion near its face. That potential, with D3's dispersion, laid the sheet on the film and set the stack's height. Then r²SCAN+rVV10 relaxed its atoms for up to about eight steps at Γ, and r²SCAN at one other k-point lined up the sheet and the film's middle by the potentials at their atoms. The insulator's edges are medians over 6 cells of the glass alone, which PET-MAD quenched and r²SCAN relaxed. They are from PBE0 with 1/ε∞ of exact exchange, in one snapshot of PET-MAD's zero-point and 300 K vibrations. The sheet is cut from the 2H crystal, as r²SCAN+rVV10 relaxes that. Its edges are the free sheet's in HSE06, each moved as spin–orbit coupling moves r²SCAN's. The code is our DFT code, but for the crystal, the spin–orbit shifts and the glass's ε∞, which are VASP's.", "check_against_measurements": {"summary": "This method failed its check, against 20 barriers for holes by photoemission on MoS₂ and WS₂ of one or more layers. A change of insulator was 1.31 eV off (root mean square), where 0.5 was allowed and predicting no change gives 1.28. The values were 1.0 eV off, and the worst, one each of TiO₂ and ZnO, 2.5 eV. Three changes of channel on silica were 0.95 eV off, against 0.57. Six conduction edges by internal photoemission were from 0.4 eV too low to 1.4 eV too high. These figures are from before hydrogen was tethered to the anions in the melt. The channel's gap, which the barrier for electrons subtracts, is unchecked, as are the density, the permittivity and the bonds.", "properties": {}}, "caveats": ["The barriers rest on the dipoles of the film's faces, which the potential and the assumed amount of hydrogen set, and the standard errors leave that out. The potential feels no long-range field, and nothing keeps a film unpolarised. So a stack's barriers are for the film's middle, between faces whose own can differ by 2 eV. An insulator that is grown on a sheet may meet it quite differently, and its screening of the sheet's gap isn't included.", "A stack has a gap if r²SCAN gives it over 0.3 eV at its one k-point. The others are averaged in, and the mean is unsound if they are the majority.", "By our own rule, a cell is partly crystallised if its cations' strongest Bragg peak is over half a perfect crystal's. Glassy ones have 0.15 to 0.4 of it, and some lie between.", "The hybrid's gaps of these glasses can miss those of real films by about 2 eV either way. Silica's is 9.9 eV against a measured 8.9 (Afanas'ev and Stesmans, 2000).", "The quick quench leaves defects in some films, such as molecules of water, or silicon with under four anions."], "this_stack": {"electron_barrier_ev": 3.035, "hole_barrier_ev": 2.148, "r2scan_gap_at_one_k_point_ev": 1.581}, "mean_of_all_stacks": {"electron_barrier_ev": 2.07, "hole_barrier_ev": 3.113, "percent_with_a_gap": 100.0}, "partly_crystallised": false, "strongest_bragg_peak_of_the_cations": 0.273, "closest_pair_across_without_hydrogen": {"atoms": "Se–O", "angstrom": 3.06}, "hydrogens_on_no_anion": 0, "oxygens_with_two_or_more_hydrogens": 0, "quench_ps": 15.0, "structure_from_learned_potential": {"lattice_angstrom": [[11.46, 0.0, 0.0], [-5.73, 9.924, 0.0], [0.0, 0.0, 27.063]], "sites_fractional": [["Mo", 0.1787, 0.6641, 0.0461], ["Se", 0.8443, 0.3317, 0.9848], ["Se", 0.8443, 0.3281, 0.1077], ["Mo", 0.345, 0.9982, 0.0443], ["Se", 0.0076, 0.6596, 0.9873], ["Se", 0.0125, 0.6662, 0.1077], ["Mo", 0.1778, 0.1662, 0.044], ["Se", 0.8438, 0.8299, 0.9843], ["Se", 0.8461, 0.8334, 0.1075], ["Mo", 0.3454, 0.4987, 0.0455], ["Se", 0.0099, 0.1651, 0.9835], ["Se", 0.0116, 0.1642, 0.106], ["Mo", 0.5115, 0.8315, 0.0453], ["Se", 0.1786, 0.4983, 0.9843], ["Se", 0.178, 0.4974, 0.1068], ["Mo", 0.5111, 0.3307, 0.046], ["Se", 0.1766, 0.9974, 0.9836], ["Se", 0.1785, 0.0003, 0.1041], ["Mo", 0.679, 0.6663, 0.0468], ["Se", 0.3469, 0.3336, 0.9838], ["Se", 0.3433, 0.3306, 0.1063], ["Mo", 0.8447, 0.9976, 0.0451], ["Se", 0.5134, 0.665, 0.9848], ["Se", 0.5107, 0.6656, 0.107], ["Mo", 0.6782, 0.1646, 0.0455], ["Se", 0.3437, 0.8295, 0.9839], ["Se", 0.3448, 0.8329, 0.1064], ["Mo", 0.8439, 0.4951, 0.0478], ["Se", 0.5124, 0.1658, 0.984], ["Se", 0.5099, 0.1629, 0.1064], ["Mo", 0.0098, 0.8311, 0.0456], ["Se", 0.6808, 0.4998, 0.9873], ["Se", 0.6764, 0.4971, 0.108], ["Mo", 0.0108, 0.3311, 0.0454], ["Se", 0.6779, 0.9979, 0.9842], ["Se", 0.6781, 0.9975, 0.1063], ["Al", 0.5649, 0.625, 0.761], ["O", 0.4277, 0.7179, 0.435], ["Al", 0.6015, 0.9274, 0.329], ["O", 0.5045, 0.9934, 0.4522], ["O", 0.5016, 0.695, 0.5276], ["Al", 0.9198, 0.713, 0.8648], ["O", 0.5687, 0.3969, 0.8809], ["O", 0.2911, 0.2862, 0.332], ["O", 0.9247, 0.0801, 0.3274], ["Mg", 0.6957, 0.4359, 0.8235], ["O", 0.96, 0.4582, 0.7654], ["Al", 0.1063, 0.4921, 0.5056], ["O", 0.5374, 0.2707, 0.3191], ["Al", 0.9898, 0.6902, 0.6299], ["O", 0.645, 0.8717, 0.3861], ["O", 0.0473, 0.3792, 0.8464], ["O", 0.3713, 0.3201, 0.5828], ["Al", 0.9555, 0.1636, 0.5774], ["Mg", 0.6558, 0.8719, 0.5568], ["Mg", 0.6014, 0.2057, 0.376], ["Al", 0.4731, 0.1537, 0.672], ["O", 0.5533, 0.0125, 0.5545], ["Mg", 0.9887, 0.4021, 0.6763], ["O", 0.7138, 0.2515, 0.5014], ["Al", 0.098, 0.4553, 0.3866], ["Al", 0.5463, 0.4301, 0.5699], ["O", 0.7624, 0.2654, 0.6029], ["Al", 0.6693, 0.091, 0.6022], ["O", 0.724, 0.9244, 0.8211], ["O", 0.9689, 0.7809, 0.389], ["Al", 0.8318, 0.9086, 0.3014], ["O", 0.6775, 0.1012, 0.3426], ["Al", 0.4813, 0.4325, 0.6686], ["O", 0.6899, 0.9067, 0.2819], ["O", 0.4224, 0.8221, 0.3349], ["O", 0.9618, 0.8741, 0.2832], ["O", 0.303, 0.3337, 0.6736], ["O", 0.4547, 0.1736, 0.4799], ["O", 0.4214, 0.0529, 0.7273], ["Al", 0.5496, 0.8732, 0.8057], ["O", 0.047, 0.5792, 0.3827], ["O", 0.3224, 0.1022, 0.6426], ["Al", 0.6156, 0.6476, 0.5011], ["O", 0.8637, 0.0109, 0.7147], ["Al", 0.1292, 0.7758, 0.5192], ["O", 0.701, 0.9277, 0.4855], ["O", 0.9609, 0.9571, 0.4698], ["O", 0.1232, 0.1665, 0.5715], ["O", 0.2526, 0.017, 0.8237], ["O", 0.2113, 0.6728, 0.515], ["O", 0.533, 0.4647, 0.507], ["O", 0.9533, 0.8632, 0.8329], ["Al", 0.7828, 0.8089, 0.8205], ["Mg", 0.8689, 0.2996, 0.4592], ["O", 0.0935, 0.7862, 0.8856], ["O", 0.1465, 0.7674, 0.665], ["O", 0.2266, 0.9453, 0.4954], ["O", 0.8974, 0.5565, 0.8453], ["Al", 0.1296, 0.9228, 0.2683], ["O", 0.409, 0.5503, 0.8716], ["O", 0.654, 0.8032, 0.6279], ["O", 0.8647, 0.1441, 0.4213], ["Al", 0.8703, 0.0497, 0.4713], ["Mg", 0.2551, 0.8336, 0.8411], ["Al", 0.4317, 0.3138, 0.4672], ["O", 0.5003, 0.6069, 0.3572], ["O", 0.7353, 0.6769, 0.8659], ["Al", 0.997, 0.1443, 0.6819], ["Al", 0.7272, 0.7087, 0.611], ["O", 0.2302, 0.4639, 0.5372], ["O", 0.6927, 0.4243, 0.5799], ["O", 0.7852, 0.3001, 0.6975], ["Mg", 0.8875, 0.8509, 0.7077], ["O", 0.2049, 0.642, 0.8295], ["Al", 0.9085, 0.7276, 0.3277], ["O", 0.3971, 0.0959, 0.3848], ["Al", 0.0773, 0.7259, 0.4132], ["Al", 0.7905, 0.3645, 0.5495], ["Al", 0.3477, 0.0009, 0.4433], ["Mg", 0.482, 0.6984, 0.6541], ["Al", 0.2502, 0.6947, 0.662], ["O", 0.4037, 0.7909, 0.695], ["O", 0.5714, 0.5431, 0.6194], ["O", 0.7162, 0.6993, 0.4433], ["O", 0.5696, 0.5043, 0.799], ["Al", 0.0912, 0.998, 0.7973], ["Al", 0.787, 0.0338, 0.7654], ["O", 0.0762, 0.1381, 0.8071], ["Mg", 0.1784, 0.9541, 0.684], ["Al", 0.5589, 0.108, 0.5035], ["O", 0.0708, 0.4171, 0.4481], ["Al", 0.3188, 0.5725, 0.8234], ["O", 0.26, 0.5082, 0.3674], ["Mg", 0.3058, 0.9065, 0.3421], ["O", 0.1155, 0.7774, 0.3024], ["Al", 0.2349, 0.1898, 0.628], ["O", 0.4748, 0.5592, 0.7064], ["O", 0.0648, 0.9135, 0.7422], ["O", 0.5623, 0.0664, 0.6541], ["O", 0.6149, 0.9808, 0.7523], ["O", 0.8519, 0.5574, 0.3186], ["Al", 0.3625, 0.1846, 0.3358], ["O", 0.9151, 0.5162, 0.6426], ["Al", 0.7473, 0.3773, 0.6463], ["Al", 0.2475, 0.3192, 0.5404], ["O", 0.05, 0.7631, 0.5733], ["O", 0.774, 0.3456, 0.4009], ["Al", 0.8075, 0.3042, 0.7607], ["Al", 0.3386, 0.6479, 0.5464], ["Mg", 0.1381, 0.0554, 0.5058], ["Al", 0.5489, 0.535, 0.8621], ["O", 0.7888, 0.0413, 0.5904], ["Al", 0.5645, 0.8783, 0.4445], ["O", 0.9995, 0.7145, 0.4718], ["Mg", 0.4862, 0.1015, 0.7955], ["O", 0.7408, 0.7201, 0.5462], ["O", 0.8697, 0.1989, 0.7845], ["O", 0.9509, 0.4482, 0.5275], ["O", 0.5683, 0.3348, 0.671], ["Al", 0.8828, 0.4563, 0.3573], ["O", 0.9965, 0.251, 0.6342], ["Al", 0.0614, 0.2776, 0.7906], ["O", 0.1583, 0.9389, 0.2062], ["O", 0.1899, 0.5294, 0.6847], ["Al", 0.2396, 0.4224, 0.7135], ["O", 0.4759, 0.7001, 0.7921], ["O", 0.7371, 0.7499, 0.7592], ["O", 0.0889, 0.0694, 0.662], ["Al", 0.0282, 0.5213, 0.8222], ["Al", 0.6545, 0.72, 0.3842], ["Al", 0.3959, 0.6805, 0.373], ["O", 0.2623, 0.246, 0.4867], ["O", 0.7733, 0.7602, 0.3385], ["Al", 0.9016, 0.7896, 0.4497], ["O", 0.452, 0.3862, 0.4108], ["Al", 0.8495, 0.1718, 0.3595], ["O", 0.2671, 0.0338, 0.3025], ["O", 0.0719, 0.2816, 0.7234], ["O", 0.4483, 0.9306, 0.83], ["O", 0.2413, 0.4371, 0.7808], ["O", 0.9487, 0.1845, 0.5137], ["Al", 0.3725, 0.4318, 0.3669], ["O", 0.865, 0.7355, 0.649], ["O", 0.2436, 0.8458, 0.4089], ["O", 0.9621, 0.3473, 0.3458], ["Al", 0.4997, 0.9592, 0.7056], ["O", 0.3378, 0.6856, 0.6083], ["O", 0.6615, 0.2699, 0.7947], ["H", 0.2447, 0.0128, 0.1972], ["H", 0.0218, 0.1247, 0.3304], ["H", 0.0922, 0.6916, 0.2882], ["H", 0.5849, 0.3572, 0.3036], ["H", 0.9992, 0.3248, 0.8745], ["H", 0.5801, 0.3785, 0.9147], ["H", 0.1014, 0.7394, 0.9141], ["H", 0.2618, 0.0589, 0.8556]]}, "structure_after_r2scan": {"lattice_angstrom": [[11.46, 0.0, 0.0], [-5.73, 9.924, 0.0], [0.0, 0.0, 27.063]], "sites_fractional": [["Mo", 0.2487, 0.6392, 0.0458], ["Se", 0.9148, 0.3066, 0.9843], ["Se", 0.9133, 0.305, 0.1073], ["Mo", 0.4155, 0.9733, 0.0442], ["Se", 0.0809, 0.6371, 0.9856], ["Se", 0.0815, 0.6403, 0.1072], ["Mo", 0.2467, 0.1395, 0.0455], ["Se", 0.9131, 0.8054, 0.9844], ["Se", 0.9156, 0.8073, 0.1072], ["Mo", 0.4135, 0.4729, 0.0462], ["Se", 0.0803, 0.1401, 0.984], ["Se", 0.0802, 0.1387, 0.1072], ["Mo", 0.5811, 0.8066, 0.0453], ["Se", 0.2476, 0.4723, 0.9843], ["Se", 0.2472, 0.4729, 0.1076], ["Mo", 0.5805, 0.3062, 0.0456], ["Se", 0.2476, 0.9738, 0.9835], ["Se", 0.2507, 0.9739, 0.1052], ["Mo", 0.7477, 0.6399, 0.0462], ["Se", 0.4118, 0.3057, 0.985], ["Se", 0.4136, 0.3055, 0.1073], ["Mo", 0.9138, 0.973, 0.0454], ["Se", 0.5806, 0.6384, 0.9848], ["Se", 0.5809, 0.6406, 0.1073], ["Mo", 0.7475, 0.1395, 0.0452], ["Se", 0.4141, 0.8048, 0.9834], ["Se", 0.4151, 0.8076, 0.1067], ["Mo", 0.9137, 0.4718, 0.0462], ["Se", 0.5819, 0.1411, 0.9833], ["Se", 0.5804, 0.1389, 0.1065], ["Mo", 0.0812, 0.8066, 0.0454], ["Se", 0.7489, 0.4743, 0.9849], ["Se", 0.7469, 0.4724, 0.1075], ["Mo", 0.0808, 0.3064, 0.0459], ["Se", 0.7476, 0.9729, 0.9837], ["Se", 0.7473, 0.973, 0.1068], ["Al", 0.5503, 0.6334, 0.7609], ["O", 0.4153, 0.7249, 0.4344], ["Al", 0.5857, 0.9323, 0.3284], ["O", 0.4905, 0.0023, 0.45], ["O", 0.485, 0.7001, 0.5285], ["Al", 0.9055, 0.7229, 0.864], ["O", 0.5639, 0.4137, 0.8818], ["O", 0.2804, 0.2933, 0.3297], ["O", 0.9063, 0.0845, 0.3282], ["Mg", 0.6833, 0.4473, 0.8225], ["O", 0.9459, 0.4692, 0.7651], ["Al", 0.0905, 0.498, 0.5059], ["O", 0.5232, 0.274, 0.318], ["Al", 0.9752, 0.6967, 0.6304], ["O", 0.6314, 0.8785, 0.3854], ["O", 0.0299, 0.3874, 0.8467], ["O", 0.3562, 0.328, 0.5837], ["Al", 0.938, 0.1697, 0.5777], ["Mg", 0.6434, 0.8754, 0.5571], ["Mg", 0.5822, 0.2079, 0.3766], ["Al", 0.4559, 0.1597, 0.6716], ["O", 0.5336, 0.0221, 0.5536], ["Mg", 0.9742, 0.4096, 0.6755], ["O", 0.6967, 0.2589, 0.5013], ["Al", 0.0812, 0.4601, 0.3873], ["Al", 0.531, 0.4369, 0.57], ["O", 0.7461, 0.2717, 0.6026], ["Al", 0.6507, 0.0974, 0.6009], ["O", 0.7089, 0.9346, 0.8212], ["O", 0.9525, 0.788, 0.3903], ["Al", 0.8157, 0.9131, 0.3022], ["O", 0.6605, 0.1058, 0.3423], ["Al", 0.4644, 0.4383, 0.6681], ["O", 0.6741, 0.9104, 0.2813], ["O", 0.4063, 0.8269, 0.3345], ["O", 0.9473, 0.8817, 0.284], ["O", 0.2865, 0.34, 0.6745], ["O", 0.438, 0.1804, 0.4767], ["O", 0.4078, 0.0616, 0.7275], ["Al", 0.5341, 0.8815, 0.8059], ["O", 0.0279, 0.5827, 0.3845], ["O", 0.3047, 0.1082, 0.6427], ["Al", 0.5984, 0.6535, 0.501], ["O", 0.8486, 0.0207, 0.7158], ["Al", 0.1147, 0.7832, 0.5197], ["O", 0.6842, 0.9335, 0.4856], ["O", 0.9442, 0.9634, 0.4704], ["O", 0.1075, 0.1749, 0.5722], ["O", 0.2341, 0.0224, 0.824], ["O", 0.1954, 0.6791, 0.5152], ["O", 0.517, 0.471, 0.5073], ["O", 0.9392, 0.8731, 0.8328], ["Al", 0.769, 0.8202, 0.8204], ["Mg", 0.8529, 0.3048, 0.46], ["O", 0.0762, 0.7905, 0.8866], ["O", 0.1303, 0.7734, 0.6663], ["O", 0.212, 0.9521, 0.495], ["O", 0.8833, 0.5661, 0.8454], ["Al", 0.1095, 0.9172, 0.2674], ["O", 0.3983, 0.5629, 0.8727], ["O", 0.641, 0.8093, 0.6293], ["O", 0.8465, 0.149, 0.4217], ["Al", 0.8535, 0.0556, 0.4717], ["Mg", 0.2403, 0.8439, 0.8409], ["Al", 0.4155, 0.322, 0.4666], ["O", 0.484, 0.6138, 0.3556], ["O", 0.7229, 0.6894, 0.8664], ["Al", 0.9815, 0.1531, 0.6825], ["Al", 0.7124, 0.7142, 0.6113], ["O", 0.2141, 0.4708, 0.5381], ["O", 0.6774, 0.4315, 0.5799], ["O", 0.7705, 0.3073, 0.6975], ["Mg", 0.871, 0.8598, 0.7071], ["O", 0.191, 0.6504, 0.8304], ["Al", 0.8937, 0.7329, 0.3289], ["O", 0.3741, 0.0972, 0.382], ["Al", 0.0606, 0.7319, 0.414], ["Al", 0.7741, 0.3712, 0.5493], ["Al", 0.3304, 0.0063, 0.4421], ["Mg", 0.4672, 0.706, 0.6544], ["Al", 0.2356, 0.7024, 0.6627], ["O", 0.3892, 0.7984, 0.6961], ["O", 0.5573, 0.5496, 0.6198], ["O", 0.6991, 0.7051, 0.4434], ["O", 0.5553, 0.5144, 0.7997], ["Al", 0.0758, 0.007, 0.797], ["Al", 0.7715, 0.0449, 0.7659], ["O", 0.0625, 0.1478, 0.8076], ["Mg", 0.1595, 0.9597, 0.6835], ["Al", 0.5415, 0.116, 0.5019], ["O", 0.0559, 0.4212, 0.4487], ["Al", 0.3062, 0.5824, 0.824], ["O", 0.2429, 0.5129, 0.3672], ["Mg", 0.2893, 0.9123, 0.3419], ["O", 0.094, 0.7799, 0.3076], ["Al", 0.218, 0.1965, 0.6282], ["O", 0.4594, 0.5652, 0.7066], ["O", 0.0481, 0.9216, 0.742], ["O", 0.5447, 0.0723, 0.6534], ["O", 0.5991, 0.9917, 0.753], ["O", 0.834, 0.5618, 0.32], ["Al", 0.3465, 0.187, 0.3314], ["O", 0.8993, 0.5228, 0.6426], ["Al", 0.7318, 0.3834, 0.6462], ["Al", 0.2319, 0.3266, 0.5409], ["O", 0.038, 0.7722, 0.5743], ["O", 0.7547, 0.3475, 0.4014], ["Al", 0.7948, 0.315, 0.7604], ["Al", 0.3225, 0.6549, 0.547], ["Mg", 0.123, 0.062, 0.5057], ["Al", 0.5391, 0.5484, 0.8628], ["O", 0.7703, 0.0471, 0.5902], ["Al", 0.5505, 0.8863, 0.4436], ["O", 0.9836, 0.7213, 0.4729], ["Mg", 0.4791, 0.1105, 0.7948], ["O", 0.7241, 0.7286, 0.5465], ["O", 0.8557, 0.2095, 0.7853], ["O", 0.9347, 0.4538, 0.5275], ["O", 0.5521, 0.3408, 0.6707], ["Al", 0.8643, 0.4603, 0.3585], ["O", 0.9793, 0.2575, 0.6344], ["Al", 0.0478, 0.2873, 0.791], ["O", 0.1102, 0.883, 0.2057], ["O", 0.1752, 0.5368, 0.6851], ["Al", 0.225, 0.4306, 0.7141], ["O", 0.4617, 0.7088, 0.792], ["O", 0.7222, 0.7588, 0.7594], ["O", 0.0713, 0.0766, 0.662], ["Al", 0.0141, 0.5309, 0.8219], ["Al", 0.6376, 0.7244, 0.384], ["Al", 0.3788, 0.6853, 0.3727], ["O", 0.2474, 0.2533, 0.4874], ["O", 0.7569, 0.7639, 0.3385], ["Al", 0.8846, 0.7955, 0.4507], ["O", 0.4353, 0.3975, 0.411], ["Al", 0.8316, 0.1769, 0.36], ["O", 0.2543, 0.0377, 0.296], ["O", 0.057, 0.2905, 0.7239], ["O", 0.4339, 0.9395, 0.831], ["O", 0.2268, 0.4462, 0.7817], ["O", 0.931, 0.1897, 0.5141], ["Al", 0.3571, 0.438, 0.3654], ["O", 0.8508, 0.7424, 0.6492], ["O", 0.2276, 0.8496, 0.4089], ["O", 0.9448, 0.3524, 0.3465], ["Al", 0.4846, 0.9673, 0.7053], ["O", 0.3225, 0.6933, 0.609], ["O", 0.6498, 0.2807, 0.7949], ["H", 0.1967, 0.914, 0.1906], ["H", 0.0037, 0.1296, 0.3308], ["H", 0.0763, 0.6938, 0.2951], ["H", 0.5738, 0.3629, 0.3044], ["H", 0.9611, 0.3241, 0.8687], ["H", 0.5804, 0.3943, 0.9147], ["H", 0.0807, 0.7287, 0.9101], ["H", 0.2473, 0.0703, 0.8549]]}, "definitions": "The barrier for holes is the channel's valence edge less the insulator's, and that for electrons is the insulator's conduction edge less the channel's. By our own rule, the glass's valence edge passes over one filled level for every 20 anions, which in oxides usually puts it 0.2 to 0.7 eV under the highest, and with nitrogen can put it further. Its conduction edge passes over up to as many empty levels that are spread over fewer than ten atoms.", "run_times": ["r²SCAN and HSE06 on the channel in our DFT code, 2 runs (3 to 12 atoms): 10 to 58 s each on 16 vCPUs (AMD EPYC).", "melt, quench and vibrations of the glass with PET-MAD, 6 runs (120 atoms): 1,024 to 1,135 s each on 4 vCPUs (Intel Xeon).", "r²SCAN relaxation of the glass in our DFT code, 6 runs (120 atoms): 125 to 513 s each on 16 vCPUs (AMD EPYC, Intel Xeon).", "levels of the glass in our DFT code, once with HSE06 and twice with dielectric-dependent PBE0, 6 runs (120 atoms): 179 to 343 s each on 16 vCPUs (AMD EPYC, Intel Xeon).", "melt and quench of the film with PET-MAD, 16 runs (156 atoms): 2,537 to 3,203 s each on 4 vCPUs (AMD EPYC).", "relaxation of the sheet on the film with PET-MAD and D3, 16 runs (192 atoms): 415 to 857 s each on 4 vCPUs (AMD EPYC).", "r²SCAN+rVV10 relaxation of the stack in our DFT code, 16 runs (192 atoms): 64 to 201 s each on 16 vCPUs (AMD EPYC, Intel Xeon)."]}